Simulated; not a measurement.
{"formula": "TiTaSnC", "space_group": "P-6m2", "property": "Bader charges", "method": {"name": "r²SCAN, with Bader's analysis of the density", "program": "our DFT code", "known_error": "In our tests on over 100 crystals, our DFT code's and VASP's mean charges of an element differed by 0.01 e in the median, and by about 0.3 e at most, in perchlorates, where our DFT code's match a calculation with all the electrons."}, "notes": ["Sites are numbered by element in the order of the structure's list, and are given only where an element's atoms differ by 0.05 e or more.", "A Bader charge is not an oxidation state: in a salt it's usually smaller, and in an alloy it also counts how the atoms share the space.", "Our own script averages the atoms' charges, and gives any maximum of the density on a bond between two like atoms of a non-metal or metalloid to those atoms.", "Electrons between the atoms, as in an electride, count as an atom's unless the density has a maximum there.", "The values leave out spin–orbit coupling.", "The remaining notes are on the crystal's structure and ground state.", "r²SCAN puts grey tin, the reference for Sn, about 0.1 eV per atom too far below white tin, the metal (against the real difference in Mehl et al., arXiv:2010.07168). So a metal's formation energy can be about 0.1 eV too high for each Sn atom, as our fit to measured intermetallics also finds, with a wide scatter. That changes its energy above the hull only where elemental Sn is a competing phase."], "structure": {"cell": {"a": 3.168, "c": 13.929}, "sites": [["Ti", "2g", 0, 0, 0.3342], ["Ta", "2h", "1/3", "2/3", 0.167], ["Sn", "1a", 0, 0, 0], ["Sn", "1d", "1/3", "2/3", 0.5], ["C", "2i", "2/3", "1/3", 0.2548]], "relaxed_in": "r²SCAN", "starting_structure": "a calculated one from the Open Quantum Materials Database"}, "values": {"mean_charges_e": {"Ti": 1.49, "Ta": 1.32, "Sn": -0.77, "C": -2.04}, "charges_of_unlike_sites_e": {"Sn1": -0.65, "Sn2": -0.88}, "mean_basin_volumes_Å3": {"Ti": 9.8, "Ta": 14.1, "Sn": 24.2, "C": 12.5}}, "ground_state": {"method": "r²SCAN", "program": "our DFT code", "energy_above_hull_meV_per_atom": 58, "magnetic_order": "none"}, "run_times": {"this_property": ["Our DFT code, r²SCAN single point with Bader charges (8 atoms, 1,024 k-points): 36 s on 4 vCPUs (AMD EPYC)."]}}